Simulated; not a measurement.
{"formula": "Ca3Au9Sn2", "space_group": "Immm", "property": "Mössbauer parameters", "of": {"nucleus": "119Sn"}, "method": {"name": "r²SCAN", "program": "dft", "known_error": "In our tests its isomer shifts missed 27 measured ones by 0.12 mm/s on average, and its splittings were typically a quarter off, and too large for tin(II)."}, "notes": ["The parameters are for atoms at rest. Velocities are for the γ ray of 23.87 keV. The splitting has the sign of eQVzz, for the excited level's tabulated quadrupole moment Q of −132 mb (Stone, IAEA, INDC(NDS)-0833, 2021).", "The isomer shift is against CaSnO₃ or SnO₂, from the density at the nucleus by a straight line that is fitted to the measured shifts of 27 sites. How well it ranks similar crystals hasn't been tested.", "Spin–orbit coupling is left out, which can move the gradients at and beside Au and Sn. In our tests it moved some heavy elements' by next to nothing, and Bi's in Bi₂Se₃ by over half."], "structure": {"cell": {"a": 4.322, "b": 10.451, "c": 13.494}, "sites": [["Ca", "2a", 0, 0, 0], ["Ca", "4i", 0, 0, 0.2891], ["Au", "2d", 0.5, 0, 0.5], ["Au", "8l", 0, 0.2973, 0.1464], ["Au", "8l", 0, 0.3721, 0.3485], ["Sn", "4h", 0, 0.1886, 0.5]], "relaxed_in": "r²SCAN", "starting_structure": "a calculated one from the Alexandria database"}, "values": {"sites": {"Sn": {"isomer_shift_mm_per_s": 2.06, "quadrupole_splitting_mm_per_s": -0.63, "Vzz_1e21_V_per_m2": 7.43, "asymmetry": 0.33, "Vzz_axis": "along a"}}}, "ground_state": {"method": "r²SCAN", "program": "dft", "energy_above_hull_meV_per_atom": 40, "magnetic_order": "none"}, "notes_on_the_results": {"notes": ["At Sn, a coarser mesh of k-points changes the quadrupole splitting by 0.06 mm/s.", "By Löwdin's projections, Sn's valence shell holds 1.63 s and 2.99 p electrons, of which the p orbital along the axis of Vzz holds 0.93 electrons, and the two across it 1.03 each on average. These counts move charge from anions to cations, so they compare only between sites with like neighbours, and to about 0.03 electron. In our tests an imbalance of under 0.2 electron followed the gradient poorly. In a few test crystals an s electron was worth about +3.6 mm/s of shift, and a p electron −0.4."]}, "run_times": {"this_property": ["r²SCAN single point with electric field gradients, 2 runs (14 atoms): 15 s (288 k-points) and 22 s (648 k-points) on 16 vCPUs (AMD EPYC).", "r²SCAN single point (14 atoms, 288 k-points): 13 s on 16 vCPUs (AMD EPYC).", "Together these used 13 vCPU-minutes."]}}